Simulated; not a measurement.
{"formula": "PbFePuO6", "space_group": "P-31c", "property": "orbital make-up of the electronic states", "method": {"name": "r²SCAN+U (U = 2.5 eV on Fe and 1 eV on Pu), with Löwdin's projections of the states", "program": "dft", "known_error": "We haven't tested it with a U on an f shell, and without a U another choice of orbitals often changes a share by 10 to 60% of itself, and typically moves a centre by 0.1 eV, or by 0.3 for an early metal's d and 0.7 for a metal's p."}, "notes": ["The DFT code projects the states on free atoms' orbitals, made orthogonal by Löwdin's method, and our own script averages over energy, so counts and shares are approximate.", "A shell's centre is the mean energy of the middle 80% of its filled states, over all its element's atoms, and its marks are the means around their 10% and 90% points. Its count includes its share of the bonds, so a formally empty shell has one too.", "What a shell has below the lowest energy that is counted, as in the 2s bands of N, O and F, is left out, so its count can be short.", "Energies are from the valence-band top, and states are counted down to −12 eV, or −17 for Pb 6s. A shell may have gaps between its marks, so its centre is a mean and needn't be a level. Weight in a distant band can pull a mark far out, and the centre too.", "The U lowers the filled states of the shell that it acts on and raises the empty ones, so these figures depend on its size.", "In reality the 5f states of Pu are much changed by spin–orbit coupling and by correlation, which are left out, so their figures are only a rough guide.", "The shares of the highest filled and the lowest empty state are means over any states that are degenerate with them. Those within 0.3 eV can differ, since a flatter band nearby can outweigh that state.", "The rest of the states lies in shells that aren't named, such as most elements' outer s, or in no orbital, as between the atoms. Most metals' empty p shells aren't projected on, so their neighbours' counts and shares take in part of that weight.", "The d shell of Pu is wide enough to take in part of the neighbours' states, so its weight in the filled states can be too high.", "These states are calculated without spin–orbit coupling, which would split Pb 6p.", "The remaining notes are on the crystal's structure and ground state.", "In our tests on oxides, the gap in r²SCAN with a U missed measured ones by 0.5 eV on average, and was about as often too wide as too narrow.", "With spin–orbit coupling a gap in r²SCAN+U is usually too narrow, so it needn't be nearer the real one than the gap without.", "r²SCAN+U can choose the wrong magnetic order, or give one to a crystal that really has none."], "caution": "The crystal's structure or ground state is in some doubt; see the notes after the results.", "structure": {"cell": {"a": 5.35, "c": 10.678}, "sites": [["Pb", "2b", 0, 0, 0], ["Fe", "2c", "1/3", "2/3", 0.25], ["Pu", "2d", "2/3", "1/3", 0.25], ["O", "12i", 0.0038, 0.3706, 0.6476]], "relaxed_in": "r²SCAN+U (U = 2.5 eV on Fe and 1 eV on Pu)", "starting_structure": "a calculated one from the Alexandria database"}, "values": {"filled_shells": {"Pb 6s": {"electrons_per_atom": 1.8, "centre_eV": -5.34, "lower_mark_eV": -7.4, "upper_mark_eV": -0.6}, "Pb 6p": {"electrons_per_atom": 0.7, "centre_eV": -3.58, "lower_mark_eV": -5.1, "upper_mark_eV": -1.4}, "Fe 3d": {"electrons_per_atom": 5.6, "centre_eV": -5.95, "lower_mark_eV": -7.0, "upper_mark_eV": -2.1}, "Pu 6d": {"electrons_per_atom": 1.6, "centre_eV": -4.19, "lower_mark_eV": -6.3, "upper_mark_eV": -2.4}, "Pu 5f": {"electrons_per_atom": 4.7, "centre_eV": -2.51, "lower_mark_eV": -4.1, "upper_mark_eV": -1.2}, "O 2p": {"electrons_per_atom": 4.7, "centre_eV": -2.9, "lower_mark_eV": -5.1, "upper_mark_eV": -1.0}}, "shares_within_0.3_eV_of_the_valence_band_top_percent": {"O 2p": 65, "Pb 6s": 14, "Fe 3d": 8, "Pu 5f": 6, "Pu 6d": 1, "Pb 6p": 1, "the rest": 5}, "shares_within_0.3_eV_of_the_conduction_band_bottom_percent": {"Pu 5f": 74, "O 2p": 17, "Fe 3d": 5, "Pb 6p": 1, "the rest": 3}, "shares_of_the_highest_filled_state_percent": {"O 2p": 64, "Pb 6s": 14, "Fe 3d": 9, "Pu 5f": 6, "Pb 6p": 1, "Pu 6d": 1, "the rest": 5}, "shares_of_the_lowest_empty_state_percent": {"Pu 5f": 80, "O 2p": 10, "Pb 6p": 3, "Fe 3d": 3, "the rest": 3}}, "ground_state": {"method": "r²SCAN+U", "program": "dft", "energy_above_hull_meV_per_atom": 177, "magnetic_order": "antiferromagnetic"}, "notes_on_the_results": {"notes": ["The remaining notes are on the crystal's structure and ground state.", "The ground state's moments on plutonium are the spins alone, without the orbital moments that spin–orbit coupling brings. The real moments on plutonium, and their order, may be quite different, or they may vanish.", "The electrons with a U may settle in several states, and this is the lowest that a search found in this cell.", "The ground state's band edges weren't searched for again with spin–orbit coupling, so its gap with that may be too wide."]}, "run_times": {"this_property": ["r²SCAN+U single point with density of states (36 atoms, 45 k-points, 396-point k-mesh for the density of states, spin-polarised): 5.2 min on 16 vCPUs (Intel Xeon)."]}}